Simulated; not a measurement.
{"formula": "Cs2InPu3O12", "space_group": "C2/m", "property": "magnetic ordering temperature, exchange couplings and magnons", "method": {"name": "r²SCAN+U (U = 1 eV on Pu) fit to collinear orders' energies, with a classical Monte Carlo", "program": "The DFT code and UppASD 6.0.2", "known_error": "Our tests had too few crystals with such spins to give its error."}, "notes": ["These values belong to the calculated collinear order, which may well not be the real one, and another order would have others.", "The couplings are from the energies of collinear orders, with the relaxed crystal held. 23 runs were made, in cells of up to 72 atoms. The k-meshes have 12 to 18 points.", "The Curie–Weiss temperature is much rougher than an ordering temperature, and can have the wrong sign where couplings compete.", "With a U the couplings and magnons may still be too strong. Classical spins order too low, which can hide that in the temperature.", "An element's sites are numbered as they come in the structure.", "The remaining notes are on the crystal's structure and ground state.", "With spin–orbit coupling a gap in r²SCAN+U is usually too narrow, so it needn't be nearer the real one than the gap without.", "r²SCAN+U can choose the wrong magnetic order, or give one to a crystal that really has none.", "With a U, an order of the f orbitals can distort a crystal far more than it really does."], "caution": "The crystal's structure or ground state is in some doubt; see the notes after the results.", "structure": {"cell": {"a": 12.943, "b": 7.98, "c": 7.528, "beta": 122.17}, "sites": [["Cs", "4i", 0.3834, 0, 0.6429], ["In", "2a", 0, 0, 0], ["Pu", "2c", 0, 0, 0.5], ["Pu", "4e", 0.25, 0.25, 0], ["O", "4i", 0.0699, 0, 0.3359], ["O", "4i", 0.3107, 0, 0.0491], ["O", "8j", 0.1285, 0.194, 0.0662], ["O", "8j", 0.1324, 0.2059, 0.7039]], "relaxed_in": "r²SCAN+U (U = 1 eV on Pu)", "starting_structure": "a calculated one from the Alexandria database"}, "values": {"neel_temperature_K": null}, "ground_state": {"method": "r²SCAN+U", "program": "dft", "energy_above_hull_meV_per_atom": 68, "magnetic_order": "antiferromagnetic"}, "notes_on_the_results": {"notes": ["Because of the f moments of Pu, none of the figures below is given as a value.", "They are fitted to E = −Σ J e·e over pairs of unit vectors, so a positive J favours parallel spins. There are 16 couplings, out to 8.0 Å, which take in those of longer bonds. Of the couplings, 4 are too small to tell from none, and taken as none. The fit misses the energies by 0.01 meV per spin, where those energies span 20 meV per spin. The spins are Pu1 3.0 and Pu2 1.0 μB, by the orders' net moments. Spin–orbit coupling is left out, and the functional describes the f moments of Pu badly, so what follows may be far from the truth.", "The chief couplings in meV, each with the first atom's number of such neighbours and how their spins lie: Pu1–Pu2 +6.33 (4 at 3.96 Å, parallel), −0.82 (4 at 6.45 Å, opposed), +0.28 (4 at 6.89 Å, parallel); Pu2–Pu2 −4.38 (2 at 3.99 Å, parallel), −0.47 (2 at 6.47 Å, opposed), −0.19 (2 at 6.83 Å, parallel), +0.01 (2 at 7.53 Å, opposed), −0.19 (2 at 7.91 Å, parallel), +0.10 (2 at 7.98 Å, parallel); Pu1–Pu1 −0.04 (2 at 7.53 Å, opposed), +0.38 (4 at 7.91 Å, parallel), +0.07 (2 at 7.98 Å, parallel).", "All of one atom's couplings add up to: Pu1 +31.5, Pu2 +6.46 meV. In such a sum each counts as positive where it favours this order. In the model, parallel spins lie 2.8 meV per spin above this order, with the structure held.", "Cooled in UppASD, the model ends in a spiral or canted state, 0.22 meV per spin below this order. That gain is 2.9% of the cooled state's energy. In that state the Pu1–Pu2 pairs at 3.96 Å that are parallel in this order have a mean cosine of +0.81, and the Pu2–Pu2 pairs at 3.99 Å that are parallel in this order have a mean cosine of +0.31.", "In a classical Monte Carlo (UppASD) the cooled state orders at 35 K, against 71 K in mean field. That state isn't the collinear order that was calculated. The Curie–Weiss temperature is +47 K for these classical spins.", "With the same couplings, quantum spins that all had one S would have mean-field and Curie–Weiss temperatures (S + 1)/S times as large as these classical ones. But the model's moments differ in size, and if the real spins do too, no such factor holds.", "The remaining notes are on the crystal's structure and ground state.", "The crystal's relaxation began in space group R-3m with 18 atoms in the primitive cell, and didn't keep that symmetry.", "The ground state's moments on plutonium are the spins alone, without the orbital moments that spin–orbit coupling brings. The real moments on plutonium, and their order, may be quite different, or they may vanish.", "The ground state's band edges weren't searched for again with spin–orbit coupling, so its gap with that may be too wide."]}, "run_times": {"this_property": ["r²SCAN+U single point, 19 runs (spin-polarised): from 46 s (36 atoms, 18 k-points) to 16 min (72 atoms, 12 k-points) on 16 vCPUs, summing to 80 min.", "r²SCAN+U single point, 4 runs (72 atoms, 12 k-points, spin-polarised): 5.7 to 16 min each on 32 vCPUs, summing to 47 min.", "UppASD, classical Heisenberg Monte Carlo temperature scan with the model's ground state (6 spins and 56 couplings per cell, supercells of some thousands of spins): 21 s on 16 vCPUs (AMD EPYC).", "Together these used 47 vCPU-hours."]}}